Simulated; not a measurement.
{"material": "amorphous Hf₀.₉Si₀.₁O₂ on Si₃Ge", "family": "amorphous insulators on silicon, germanium and other cubic channels", "design": {"channel": "Si3Ge", "host": "Hf", "guest": "Si", "share": 0.1, "nitrogen": 0}, "what": "one periodic stack of amorphous Hf₀.₉Si₀.₁O₂ and Si₃Ge(001), with two interfaces", "formula": "Hf34Ge24O92Si68", "method": "A stack is periodic, with two abrupt interfaces on Si₃Ge(001), and has no native oxide, interlayer, hydrogen or fixed charge. The insulator has just enough extra anions to take the electrons of the faces' cut bonds. The channel is an unstrained, ordered cell of eight atoms, and not a random alloy. The insulator was melted and quenched between the faces by the learned potential PET-MAD, with every mass set to 25 u, under restraints that keep the channel whole, its back bonds free of anions, the anions apart and the film unpolarised. Then r²SCAN relaxed it for up to about eight steps at one k-point, with the channel's inner planes held, and lined up the two sides by the potentials at their atoms. The insulator's edges are medians over 6 cells of the glass alone, which PET-MAD quenched and r²SCAN relaxed. They are from PBE0 with 1/ε∞ of exact exchange, in one snapshot of PET-MAD's zero-point and 300 K vibrations. The channel's edges are HSE06's at r²SCAN's lattice, with the valence edge raised as spin–orbit coupling raises r²SCAN's. The code is our DFT code, but for the channel's lattice and spin–orbit shift and the glass's ε∞, which are VASP's.", "check_against_measurements": {"summary": "This method failed its check, against internal photoemission from one group on 12 channels and photoemission from seven groups on silicon. Between channels, a change in the insulator's conduction edge over the channel's valence edge was 0.68 eV off (root mean square), where 0.5 was allowed and predicting no change gives 0.70. A change of insulator was 0.69 eV off for electrons, against 0.64, and 0.87 for holes, against 0.92. Without silica, both were about twice as far off as predicting no change. Against internal photoemission, the conduction edges of insulators other than silica lay 0.5 eV too low on silicon, on average, and 0.5 eV too high on germanium. Barriers for holes were 0.7 eV too high on average, and Al₂O₃'s and HfO₂'s on silicon 0.9 to 2.3 eV too high. Nine of the alloy channels weren't compared, SiGe among them. The channel's gap, which the barrier for electrons subtracts, is unchecked, as are the density, the permittivity and the bonds.", "properties": {}}, "caveats": ["The potential feels no long-range field, and it sets where the ions near the interface end up, and so the interface's dipole. Melting eight pairs again in r²SCAN moved their mean barriers by up to 0.7 eV, and the standard errors leave that out.", "A stack has a gap if r²SCAN gives it over 0.3 eV at its one k-point. The others are averaged in, and the mean is unsound if they are the majority.", "By our own rule, a cell is partly crystallised if its cations' strongest Bragg peak is over half a perfect crystal's. Glassy ones have 0.15 to 0.4 of it, and some lie between.", "The hybrid's gaps of these glasses can miss those of real films by about 2 eV either way. Silica's is 9.9 eV against a measured 8.9 (Afanas'ev and Stesmans, 2000)."], "against_photoemission": "This very pair wasn't compared. In the check's Hf₀.₉Si₀.₁O₂ on Si, the insulator's conduction edge over the channel's valence edge is 0.25 eV below one group's measured value, and the barrier for holes is 0.63 eV above one group's measured value. This design may miss by another amount.", "this_stack": {"electron_barrier_ev": 2.016, "hole_barrier_ev": 3.548, "r2scan_gap_at_one_k_point_ev": 1.071}, "mean_of_all_stacks": {"electron_barrier_ev": 2.022, "hole_barrier_ev": 3.543, "percent_with_a_gap": 90.0}, "partly_crystallised": false, "strongest_bragg_peak_of_the_cations": 0.227, "mean_atom_of_the_channel_faces": {"bonds_to_insulator_anions": 2.0, "bonds_to_insulator_cations": 0.0, "bonds_along_the_face": 0.0, "share_with_under_four_bonds": 0.0}, "largest_force_left_ev_angstrom": 0.098, "quench_ps": 14.1, "structure_from_learned_potential": {"lattice_angstrom": [[10.99, 0.0, 0.0], [0.0, 10.99, 0.0], [0.0, 0.0, 30.43]], "sites_fractional": [["Si", 0.9609, 0.0072, 0.4528], ["Si", 0.2819, 0.2745, 0.4532], ["Si", 0.0318, 0.5048, 0.4585], ["Si", 0.2173, 0.7313, 0.4616], ["Si", 0.5257, 0.0216, 0.448], ["Si", 0.7222, 0.2305, 0.4484], ["Si", 0.491, 0.4752, 0.4547], ["Si", 0.7797, 0.7851, 0.4497], ["Ge", 0.1332, 0.3751, 0.4079], ["Si", 0.3795, 0.1292, 0.4071], ["Ge", 0.1162, 0.8799, 0.4142], ["Si", 0.3769, 0.6325, 0.4152], ["Ge", 0.6199, 0.3748, 0.4044], ["Si", 0.8675, 0.1335, 0.4022], ["Ge", 0.6296, 0.8762, 0.4043], ["Si", 0.887, 0.625, 0.4128], ["Si", 0.0032, 0.2541, 0.3616], ["Ge", 0.2484, 0.9992, 0.3644], ["Si", 0.0015, 0.7508, 0.3636], ["Ge", 0.2577, 0.5069, 0.3631], ["Si", 0.4976, 0.2489, 0.3595], ["Ge", 0.7506, 0.0025, 0.3579], ["Si", 0.4974, 0.7478, 0.3636], ["Ge", 0.7563, 0.5057, 0.3636], ["Si", 0.1236, 0.1264, 0.316], ["Si", 0.3764, 0.3736, 0.316], ["Si", 0.1236, 0.6264, 0.316], ["Si", 0.3764, 0.8736, 0.316], ["Si", 0.6236, 0.1264, 0.316], ["Si", 0.8764, 0.3736, 0.316], ["Si", 0.6236, 0.6264, 0.316], ["Si", 0.8764, 0.8736, 0.316], ["Si", 0.9986, 0.0014, 0.2719], ["Si", 0.2514, 0.2486, 0.2719], ["Si", 0.9986, 0.5014, 0.2719], ["Si", 0.2514, 0.7486, 0.2719], ["Si", 0.4986, 0.0014, 0.2719], ["Si", 0.7514, 0.2486, 0.2719], ["Si", 0.4986, 0.5014, 0.2719], ["Si", 0.7514, 0.7486, 0.2719], ["Ge", 0.1236, 0.3736, 0.2267], ["Si", 0.3764, 0.1264, 0.2267], ["Ge", 0.1236, 0.8736, 0.2267], ["Si", 0.3764, 0.6264, 0.2267], ["Ge", 0.6236, 0.3736, 0.2267], ["Si", 0.8764, 0.1264, 0.2267], ["Ge", 0.6236, 0.8736, 0.2267], ["Si", 0.8764, 0.6264, 0.2267], ["Si", 0.9986, 0.2486, 0.1806], ["Ge", 0.2514, 0.0014, 0.1806], ["Si", 0.9986, 0.7486, 0.1806], ["Ge", 0.2514, 0.5014, 0.1806], ["Si", 0.4986, 0.2486, 0.1806], ["Ge", 0.7514, 0.0014, 0.1806], ["Si", 0.4986, 0.7486, 0.1806], ["Ge", 0.7514, 0.5014, 0.1806], ["Si", 0.1236, 0.1264, 0.1354], ["Si", 0.3764, 0.3736, 0.1354], ["Si", 0.1236, 0.6264, 0.1354], ["Si", 0.3764, 0.8736, 0.1354], ["Si", 0.6236, 0.1264, 0.1354], ["Si", 0.8764, 0.3736, 0.1354], ["Si", 0.6236, 0.6264, 0.1354], ["Si", 0.8764, 0.8736, 0.1354], ["Si", 0.0061, 0.9906, 0.0901], ["Si", 0.2493, 0.2519, 0.0907], ["Si", 0.9957, 0.4991, 0.0909], ["Si", 0.2513, 0.75, 0.0898], ["Si", 0.4984, 0.9989, 0.0912], ["Si", 0.7566, 0.247, 0.0936], ["Si", 0.4955, 0.5011, 0.0938], ["Si", 0.753, 0.7508, 0.0883], ["Ge", 0.102, 0.3579, 0.0452], ["Si", 0.3818, 0.1314, 0.0476], ["Ge", 0.1294, 0.8659, 0.0388], ["Si", 0.3783, 0.6239, 0.0471], ["Ge", 0.6209, 0.3699, 0.054], ["Si", 0.8815, 0.1219, 0.0501], ["Ge", 0.6137, 0.8697, 0.0432], ["Si", 0.8815, 0.6238, 0.0429], ["Si", 0.0033, 0.2074, 0.9947], ["Ge", 0.2457, 0.0291, 0.9983], ["Si", 0.0278, 0.7109, 0.9934], ["Ge", 0.2337, 0.4974, 0.0081], ["Si", 0.5284, 0.2352, 0.0045], ["Ge", 0.7373, 0.0223, 0.0045], ["Si", 0.5113, 0.7216, 0.9977], ["Ge", 0.7197, 0.5112, 0.0062], ["O", 0.7661, 0.2932, 0.4949], ["Hf", 0.9359, 0.3792, 0.8379], ["Hf", 0.8412, 0.2698, 0.6355], ["O", 0.5698, 0.4878, 0.5012], ["O", 0.9383, 0.0369, 0.7696], ["O", 0.2304, 0.3121, 0.889], ["O", 0.3451, 0.0482, 0.5701], ["O", 0.7296, 0.0816, 0.7351], ["O", 0.1248, 0.6163, 0.4745], ["O", 0.2361, 0.8827, 0.8839], ["O", 0.5597, 0.341, 0.7572], ["O", 0.9854, 0.9535, 0.8718], ["O", 0.1662, 0.4214, 0.6812], ["O", 0.1832, 0.0205, 0.7021], ["O", 0.4123, 0.3881, 0.8341], ["O", 0.7486, 0.5792, 0.6721], ["O", 0.6434, 0.1532, 0.9826], ["O", 0.3626, 0.153, 0.6498], ["Hf", 0.4027, 0.3524, 0.9069], ["O", 0.3819, 0.3794, 0.4667], ["Hf", 0.9445, 0.2557, 0.5297], ["O", 0.6643, 0.1474, 0.6444], ["O", 0.2583, 0.8001, 0.5068], ["O", 0.5506, 0.1517, 0.8173], ["Hf", 0.1878, 0.7318, 0.7371], ["O", 0.7094, 0.7344, 0.4925], ["Hf", 0.3909, 0.8842, 0.5421], ["Hf", 0.1082, 0.8097, 0.849], ["Hf", 0.3751, 0.5856, 0.8332], ["O", 0.9957, 0.6314, 0.6113], ["O", 0.8709, 0.8936, 0.4672], ["O", 0.4673, 0.9562, 0.4903], ["O", 0.2706, 0.1711, 0.8198], ["Hf", 0.6627, 0.3494, 0.551], ["Hf", 0.627, 0.8079, 0.8416], ["O", 0.5397, 0.5214, 0.5873], ["O", 0.12, 0.1253, 0.9812], ["Hf", 0.1286, 0.7649, 0.6125], ["O", 0.4527, 0.1241, 0.7354], ["O", 0.3846, 0.5056, 0.6514], ["O", 0.7234, 0.6599, 0.8332], ["Hf", 0.8869, 0.1987, 0.7399], ["O", 0.9384, 0.7317, 0.8542], ["O", 0.9038, 0.8944, 0.6981], ["O", 0.0594, 0.5962, 0.7298], ["Hf", 0.3304, 0.3348, 0.6686], ["O", 0.1384, 0.3753, 0.8127], ["O", 0.7971, 0.2231, 0.5714], ["Hf", 0.1688, 0.5181, 0.9096], ["O", 0.7723, 0.9286, 0.8192], ["O", 0.5088, 0.7032, 0.6494], ["O", 0.4519, 0.7486, 0.8552], ["O", 0.7297, 0.4196, 0.9598], ["Hf", 0.3599, 0.01, 0.6983], ["O", 0.9296, 0.4466, 0.6618], ["Hf", 0.5786, 0.4947, 0.6535], ["O", 0.6033, 0.8314, 0.7734], ["O", 0.6182, 0.6264, 0.9862], ["Hf", 0.8629, 0.8626, 0.9115], ["O", 0.9722, 0.1074, 0.4917], ["Hf", 0.8902, 0.0718, 0.8326], ["Si", 0.8598, 0.6649, 0.8148], ["Hf", 0.7517, 0.2739, 0.9251], ["O", 0.0475, 0.9223, 0.6099], ["O", 0.7923, 0.3665, 0.8742], ["O", 0.5595, 0.2364, 0.8974], ["Hf", 0.4166, 0.2486, 0.7901], ["O", 0.3065, 0.804, 0.6001], ["O", 0.0344, 0.2023, 0.8514], ["Hf", 0.2373, 0.1942, 0.5639], ["O", 0.2111, 0.5878, 0.5953], ["O", 0.3709, 0.5284, 0.8971], ["O", 0.7226, 0.7119, 0.595], ["O", 0.5416, 0.5583, 0.7166], ["Hf", 0.5287, 0.7435, 0.7246], ["O", 0.2363, 0.2281, 0.5011], ["Hf", 0.0302, 0.9846, 0.6703], ["O", 0.1298, 0.6082, 0.9741], ["Si", 0.1718, 0.2552, 0.8437], ["O", 0.1361, 0.828, 0.7863], ["O", 0.2606, 0.4234, 0.9577], ["O", 0.967, 0.7576, 0.9486], ["O", 0.2689, 0.589, 0.7714], ["O", 0.7365, 0.4945, 0.7601], ["O", 0.928, 0.5362, 0.8047], ["Hf", 0.6139, 0.1986, 0.707], ["O", 0.7113, 0.3964, 0.6184], ["Hf", 0.3974, 0.889, 0.9081], ["O", 0.0203, 0.4497, 0.8911], ["O", 0.998, 0.4106, 0.498], ["Hf", 0.6378, 0.6356, 0.5378], ["O", 0.5324, 0.9864, 0.8774], ["O", 0.9605, 0.3735, 0.5897], ["O", 0.4403, 0.7723, 0.9556], ["Hf", 0.5106, 0.1005, 0.6083], ["O", 0.3622, 0.8218, 0.7244], ["O", 0.6991, 0.8128, 0.9014], ["Si", 0.5921, 0.485, 0.7608], ["O", 0.9804, 0.3669, 0.7435], ["O", 0.4991, 0.9594, 0.6606], ["Hf", 0.881, 0.5266, 0.7233], ["Hf", 0.7875, 0.8999, 0.7489], ["O", 0.14, 0.7836, 0.6754], ["O", 0.847, 0.2382, 0.8023], ["Hf", 0.386, 0.6315, 0.6014], ["Hf", 0.8319, 0.556, 0.6121], ["O", 0.1943, 0.6427, 0.8602], ["O", 0.8219, 0.978, 0.9585], ["O", 0.7705, 0.5115, 0.5502], ["O", 0.5248, 0.2439, 0.5682], ["O", 0.9132, 0.2391, 0.9547], ["O", 0.518, 0.3301, 0.6713], ["O", 0.4634, 0.316, 0.968], ["O", 0.9502, 0.1542, 0.673], ["O", 0.7691, 0.3003, 0.701], ["O", 0.339, 0.0097, 0.952], ["O", 0.5223, 0.5767, 0.7941], ["Hf", 0.156, 0.4403, 0.7497], ["Hf", 0.0956, 0.46, 0.6222], ["O", 0.3051, 0.329, 0.7374], ["O", 0.4747, 0.718, 0.549], ["O", 0.8576, 0.7256, 0.765], ["O", 0.0679, 0.1698, 0.5687], ["O", 0.2359, 0.3351, 0.6066], ["O", 0.6258, 0.1241, 0.4643], ["Si", 0.595, 0.1191, 0.8656], ["Hf", 0.6236, 0.8328, 0.6317], ["O", 0.6742, 0.8255, 0.6955], ["O", 0.7438, 0.1139, 0.8769], ["O", 0.5618, 0.9393, 0.5809]]}, "structure_after_r2scan": {"lattice_angstrom": [[10.99, 0.0, 0.0], [0.0, 10.99, 0.0], [0.0, 0.0, 30.43]], "sites_fractional": [["Si", 0.9628, 0.0065, 0.4511], ["Si", 0.2823, 0.2741, 0.4511], ["Si", 0.0321, 0.5063, 0.4556], ["Si", 0.2209, 0.729, 0.4594], ["Si", 0.5261, 0.0214, 0.4465], ["Si", 0.7222, 0.2294, 0.4477], ["Si", 0.4897, 0.4743, 0.4525], ["Si", 0.7827, 0.7851, 0.447], ["Ge", 0.1328, 0.3739, 0.4068], ["Si", 0.3803, 0.1287, 0.4064], ["Ge", 0.1192, 0.8803, 0.4141], ["Si", 0.3785, 0.6325, 0.4144], ["Ge", 0.6217, 0.3748, 0.404], ["Si", 0.8692, 0.1343, 0.4022], ["Ge", 0.6295, 0.8757, 0.4037], ["Si", 0.8885, 0.6256, 0.4114], ["Si", 0.0029, 0.2537, 0.3607], ["Ge", 0.2494, 0.9996, 0.3634], ["Si", 0.003, 0.752, 0.363], ["Ge", 0.2588, 0.5069, 0.3623], ["Si", 0.4986, 0.2492, 0.359], ["Ge", 0.7514, 0.0038, 0.3575], ["Si", 0.4977, 0.7479, 0.3625], ["Ge", 0.7572, 0.5065, 0.3627], ["Si", 0.1236, 0.1264, 0.316], ["Si", 0.3764, 0.3736, 0.316], ["Si", 0.1236, 0.6264, 0.316], ["Si", 0.3764, 0.8736, 0.316], ["Si", 0.6236, 0.1264, 0.316], ["Si", 0.8764, 0.3736, 0.316], ["Si", 0.6236, 0.6264, 0.316], ["Si", 0.8764, 0.8736, 0.316], ["Si", 0.9986, 0.0014, 0.2719], ["Si", 0.2514, 0.2486, 0.2719], ["Si", 0.9986, 0.5014, 0.2719], ["Si", 0.2514, 0.7486, 0.2719], ["Si", 0.4986, 0.0014, 0.2719], ["Si", 0.7514, 0.2486, 0.2719], ["Si", 0.4986, 0.5014, 0.2719], ["Si", 0.7514, 0.7486, 0.2719], ["Ge", 0.1236, 0.3736, 0.2267], ["Si", 0.3764, 0.1264, 0.2267], ["Ge", 0.1236, 0.8736, 0.2267], ["Si", 0.3764, 0.6264, 0.2267], ["Ge", 0.6236, 0.3736, 0.2267], ["Si", 0.8764, 0.1264, 0.2267], ["Ge", 0.6236, 0.8736, 0.2267], ["Si", 0.8764, 0.6264, 0.2267], ["Si", 0.9986, 0.2486, 0.1806], ["Ge", 0.2514, 0.0014, 0.1806], ["Si", 0.9986, 0.7486, 0.1806], ["Ge", 0.2514, 0.5014, 0.1806], ["Si", 0.4986, 0.2486, 0.1806], ["Ge", 0.7514, 0.0014, 0.1806], ["Si", 0.4986, 0.7486, 0.1806], ["Ge", 0.7514, 0.5014, 0.1806], ["Si", 0.1236, 0.1264, 0.1354], ["Si", 0.3764, 0.3736, 0.1354], ["Si", 0.1236, 0.6264, 0.1354], ["Si", 0.3764, 0.8736, 0.1354], ["Si", 0.6236, 0.1264, 0.1354], ["Si", 0.8764, 0.3736, 0.1354], ["Si", 0.6236, 0.6264, 0.1354], ["Si", 0.8764, 0.8736, 0.1354], ["Si", 0.0038, 0.9925, 0.0906], ["Si", 0.2493, 0.2515, 0.0909], ["Si", 0.9955, 0.499, 0.0904], ["Si", 0.251, 0.7491, 0.0894], ["Si", 0.4978, 0.9983, 0.0911], ["Si", 0.7542, 0.2495, 0.0932], ["Si", 0.4956, 0.501, 0.0933], ["Si", 0.7503, 0.7522, 0.0881], ["Ge", 0.1029, 0.3567, 0.0445], ["Si", 0.381, 0.1303, 0.0477], ["Ge", 0.1268, 0.869, 0.0396], ["Si", 0.3774, 0.6218, 0.0456], ["Ge", 0.6191, 0.3709, 0.0517], ["Si", 0.8785, 0.1226, 0.0502], ["Ge", 0.6101, 0.8702, 0.0415], ["Si", 0.8772, 0.6238, 0.0426], ["Si", 0.0031, 0.2066, 0.9959], ["Ge", 0.2431, 0.0289, 0.9995], ["Si", 0.0236, 0.7165, 0.9957], ["Ge", 0.2348, 0.4925, 0.0067], ["Si", 0.5236, 0.2344, 0.0032], ["Ge", 0.7349, 0.0236, 0.0044], ["Si", 0.507, 0.7216, 0.9956], ["Ge", 0.7166, 0.5143, 0.0042], ["O", 0.7649, 0.2886, 0.4954], ["Hf", 0.9534, 0.3775, 0.8377], ["Hf", 0.8587, 0.2775, 0.6346], ["O", 0.5696, 0.4886, 0.4987], ["O", 0.9406, 0.036, 0.7698], ["O", 0.2512, 0.2545, 0.8859], ["O", 0.3411, 0.0449, 0.5695], ["O", 0.7388, 0.0844, 0.733], ["O", 0.1274, 0.6151, 0.4725], ["O", 0.2407, 0.9021, 0.8777], ["O", 0.5624, 0.3517, 0.7554], ["O", 0.9773, 0.9574, 0.8711], ["O", 0.1768, 0.4283, 0.6793], ["O", 0.186, 0.0289, 0.6988], ["O", 0.4057, 0.3855, 0.8339], ["O", 0.7607, 0.5802, 0.6695], ["O", 0.6411, 0.1548, 0.981], ["O", 0.3719, 0.1515, 0.6513], ["Hf", 0.3897, 0.3494, 0.9058], ["O", 0.3804, 0.3798, 0.4653], ["Hf", 0.9447, 0.2566, 0.5273], ["O", 0.6509, 0.1348, 0.6465], ["O", 0.2641, 0.7954, 0.505], ["O", 0.5545, 0.1569, 0.8164], ["Hf", 0.1869, 0.7341, 0.7363], ["O", 0.7132, 0.7324, 0.4898], ["Hf", 0.3936, 0.8821, 0.5406], ["Hf", 0.1077, 0.8273, 0.846], ["Hf", 0.3725, 0.5915, 0.8318], ["O", 0.0054, 0.6293, 0.61], ["O", 0.8712, 0.8944, 0.4655], ["O", 0.4676, 0.9573, 0.4892], ["O", 0.2707, 0.1611, 0.807], ["Hf", 0.6647, 0.3487, 0.5526], ["Hf", 0.6295, 0.8059, 0.8372], ["O", 0.5494, 0.5141, 0.5851], ["O", 0.1175, 0.1231, 0.9807], ["Hf", 0.1372, 0.7621, 0.6102], ["O", 0.464, 0.1253, 0.7345], ["O", 0.3925, 0.5095, 0.6494], ["O", 0.7293, 0.6615, 0.8297], ["Hf", 0.8963, 0.195, 0.7385], ["O", 0.9435, 0.733, 0.8529], ["O", 0.9188, 0.8974, 0.6973], ["O", 0.0621, 0.5947, 0.7276], ["Hf", 0.34, 0.338, 0.6676], ["O", 0.1502, 0.366, 0.8114], ["O", 0.8025, 0.2259, 0.5723], ["Hf", 0.1672, 0.5562, 0.912], ["O", 0.7659, 0.9342, 0.8156], ["O", 0.5256, 0.698, 0.6437], ["O", 0.4527, 0.753, 0.8527], ["O", 0.7247, 0.4246, 0.9567], ["Hf", 0.3619, 0.0113, 0.7004], ["O", 0.9398, 0.4426, 0.6591], ["Hf", 0.5877, 0.5017, 0.6535], ["O", 0.6098, 0.8258, 0.767], ["O", 0.6163, 0.6293, 0.9831], ["Hf", 0.8624, 0.8611, 0.9114], ["O", 0.9751, 0.1067, 0.4904], ["Hf", 0.8835, 0.0762, 0.8317], ["Si", 0.8678, 0.665, 0.8132], ["Hf", 0.7533, 0.2755, 0.9256], ["O", 0.0544, 0.9171, 0.6056], ["O", 0.816, 0.3617, 0.876], ["O", 0.5588, 0.2449, 0.8967], ["Hf", 0.4225, 0.2538, 0.7888], ["O", 0.3152, 0.7976, 0.5983], ["O", 0.0404, 0.1946, 0.8473], ["Hf", 0.2364, 0.1916, 0.5617], ["O", 0.2196, 0.5836, 0.5906], ["O", 0.3505, 0.5293, 0.8935], ["O", 0.7335, 0.7103, 0.5912], ["O", 0.546, 0.5779, 0.7167], ["Hf", 0.5286, 0.7674, 0.7143], ["O", 0.2356, 0.2271, 0.4992], ["Hf", 0.0391, 0.9838, 0.666], ["O", 0.1305, 0.6164, 0.9785], ["Si", 0.1819, 0.2363, 0.8391], ["O", 0.1321, 0.8354, 0.7831], ["O", 0.2492, 0.4292, 0.9527], ["O", 0.9714, 0.7551, 0.9477], ["O", 0.2684, 0.5914, 0.7709], ["O", 0.7397, 0.5023, 0.7567], ["O", 0.9328, 0.5335, 0.8033], ["Hf", 0.621, 0.2036, 0.7073], ["O", 0.7195, 0.3967, 0.6185], ["Hf", 0.397, 0.8942, 0.9065], ["O", 0.0493, 0.4532, 0.8879], ["O", 0.9965, 0.4106, 0.4947], ["Hf", 0.6444, 0.6317, 0.5344], ["O", 0.5282, 0.9958, 0.8778], ["O", 0.9684, 0.3791, 0.5865], ["O", 0.4359, 0.768, 0.9525], ["Hf", 0.5074, 0.1011, 0.6078], ["O", 0.3564, 0.8256, 0.7272], ["O", 0.6997, 0.8158, 0.8969], ["Si", 0.5952, 0.4967, 0.7602], ["O", 0.9916, 0.3637, 0.7409], ["O", 0.4892, 0.9287, 0.6645], ["Hf", 0.8885, 0.5191, 0.7215], ["Hf", 0.7949, 0.8998, 0.7461], ["O", 0.1481, 0.7855, 0.6731], ["O", 0.8539, 0.243, 0.7997], ["Hf", 0.3949, 0.6267, 0.5974], ["Hf", 0.8414, 0.5554, 0.609], ["O", 0.194, 0.6654, 0.8583], ["O", 0.8172, 0.9751, 0.9578], ["O", 0.7756, 0.5066, 0.548], ["O", 0.5256, 0.2412, 0.5681], ["O", 0.912, 0.2402, 0.9561], ["O", 0.5264, 0.3372, 0.6708], ["O", 0.4498, 0.3103, 0.9673], ["O", 0.9573, 0.1525, 0.67], ["O", 0.7803, 0.3019, 0.6992], ["O", 0.3347, 0.0019, 0.9531], ["O", 0.5255, 0.5686, 0.7983], ["Hf", 0.1637, 0.44, 0.7487], ["Hf", 0.1072, 0.4597, 0.6199], ["O", 0.3134, 0.3333, 0.7348], ["O", 0.4855, 0.7188, 0.5468], ["O", 0.8687, 0.7313, 0.7646], ["O", 0.0671, 0.1714, 0.5679], ["O", 0.2435, 0.3309, 0.6052], ["O", 0.6267, 0.1224, 0.463], ["Si", 0.5924, 0.1264, 0.8659], ["Hf", 0.6365, 0.8335, 0.6266], ["O", 0.6912, 0.8372, 0.6888], ["O", 0.741, 0.1179, 0.8761], ["O", 0.5618, 0.9417, 0.5805]]}, "definitions": "The barrier for holes is the channel's valence edge less the insulator's, and that for electrons is the insulator's conduction edge less the channel's. By our own rule, the glass's valence edge passes over one filled level for every 20 anions, which in oxides usually puts it 0.2 to 0.7 eV under the highest, and with nitrogen can put it further. Its conduction edge passes over up to as many empty levels that are spread over fewer than ten atoms.", "run_times": ["r²SCAN and HSE06 on the channel's crystal in our DFT code (8 atoms): 120 s on 16 vCPUs (Intel Xeon).", "melt, quench and vibrations of the glass with PET-MAD, 6 runs (99 atoms): 1,576 to 2,757 s each on 4 vCPUs (AMD EPYC).", "r²SCAN relaxation of the glass in our DFT code, 6 runs (99 atoms): 158 to 299 s each on 16 vCPUs (AMD EPYC, Intel Xeon).", "levels of the glass in our DFT code, once with HSE06 and twice with dielectric-dependent PBE0, 6 runs (99 atoms): 419 to 753 s each on 16 vCPUs (AMD EPYC, Intel Xeon).", "melt and quench of the insulator on the channel with PET-MAD, 10 runs (218 atoms): 478 to 1,137 s each on 16 vCPUs (AMD EPYC, Intel Xeon).", "r²SCAN relaxation of the stack in our DFT code, 10 runs (218 atoms): 146 to 485 s each on 16 vCPUs (AMD EPYC, Intel Xeon)."]}